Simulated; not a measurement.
{"material": "AlN with Gd on 33.3% of the cation sites, as a (0001) film at -2% biaxial strain", "series": ["AlN with 16 X on cation sites, in a cell of 48 formula units, as a film at -2% strain: the element X changes", "AlN with n Gd on cation sites, in a cell of 48 formula units, as a film at -2% strain: the number n changes", "AlN with 16 Gd on cation sites, in a cell of 48 formula units, as a film: the strain changes"], "method": "Plane-wave PAW DFT in our DFT code, with static nuclei, in a neutral periodic cell of 48 formula units, Al32Gd16N48. Structures were searched with the learned potential PET-MAD, which also proposed the steps, and relaxed on r²SCAN+rVV10's forces at the k-point (¼, ¼, ¼). Values in r²SCAN, PBEsol and LDA are each relaxed again in that functional, on its own lattice, and HSE06's are single points on the r²SCAN+rVV10 structures. Energies, gaps and charges are taken on four k-points that include Γ, after a search for lower electronic states, which also tries spin in the main method, and in the others if the gap is narrow. A gap is between the last filled and the first empty level there, a defect's included. The smooth cutoff is centred at 570 eV, or 510 eV in HSE06. The film is a bulk cell with no surfaces, whose plane is held at this strain from the same composition's stress-free wurtzite phase (positive is tensile). Its height is free. The cations are in one fixed quasi-random arrangement. The 4f shell of Gd is held in the core. Coordinations are Hoppe's effective ones, with their weighted bond lengths. The layered structure is the wurtzite's own cell, relaxed with each column's mean buckling held at zero, so it needn't be a minimum. Two cells' levels are lined up by the mean electrostatic potential at their N atoms. There is no vibrational, surface or interface energy.", "known_errors": ["The checks against measurements give mean differences, for r²SCAN+rVV10 unless another method is named. Our marks were set beforehand. A value's is in brackets, and changes between compositions or stresses have to be within 50% of their size, with 80% going the right way.", "The lattice constant a, against AlScN and GaScN films: 0.8% off on 13 values (mark 1%); the changes are 31% off; 9 of 9 go the right way. This met our marks.", "The ratio c/a, against AlScN, AlBN, GaScN and ZnMgO films: 0.9% off on 20 values (mark 1.5%); the changes are 33% off; 12 of 12 go the right way. This met our marks.", "The HSE06 gap, against AlScN, AlBN, AlYN and ZnMgO films: 12% off on 13 values (mark 10%); the changes are 39% off; 7 of 8 go the right way. This missed our marks.", "The dopant's share past which rock salt is lower than wurtzite, against where it first appears in films: 33% off on 4 values (mark 25%). This missed our marks. It's 49% against 35 to 40% in AlScN, 37% against 58% in ZnMgO, and 19% against 30% in AlCrN.", "Other dopants weren't checked, nor the effects of vacancies or strain.", "VASP's r²SCAN+rVV10 differs by 1% on 7 energies (of 339 meV per formula unit on average).", "In undoped crystals, on 33 energies (of 350 meV per formula unit on average), the differences from the RPA are 3% for r²SCAN+rVV10, 5% for r²SCAN, 9% for PBEsol, 6% for LDA and 4% for HSE06.", "A doped cell's stress-free phases are searched twice, the second time harder. So a lower form may remain.", "Another quasi-random arrangement of the dopants changed 36 energies between phases by 5% on average, and 27 meV per formula unit at most."], "energy_over_the_wurtzite_phase_meV_per_formula_unit": {"layered hexagonal (held flat)": {"r²SCAN+rVV10": 473.5, "r²SCAN": 458.3, "PBEsol": 444.6, "LDA": 464.0, "HSE06": 460.6, "methods_agree_on_the_sign": "yes"}}, "lowest_of_these": {"r²SCAN+rVV10": "wurtzite", "r²SCAN": "wurtzite", "PBEsol": "wurtzite", "LDA": "wurtzite", "HSE06": "wurtzite"}, "changes": {"from": "AlN with Gd on 33.3% of the cation sites, as a (0001) film at 0% biaxial strain", "the layered hexagonal (held flat) phase's energy over the wurtzite phase's, in meV per formula unit": {"r²SCAN+rVV10": 97.6, "r²SCAN": 88.2, "PBEsol": 101.9, "LDA": 107.8, "HSE06": 90.7, "methods_agree_on_the_sign": "yes"}, "the wurtzite phase's gap, in eV": {"r²SCAN+rVV10": 0.09, "r²SCAN": 0.09, "PBEsol": 0.06, "LDA": 0.11, "HSE06": 0.08, "methods_agree_on_the_sign": "yes"}, "the wurtzite phase's last filled and first empty levels, in eV": {"HSE06": [-0.03, 0.05]}}, "phases": {"wurtzite": {"search": "PET-MAD relaxed 17 starts, of which 17 kept this phase, and r²SCAN+rVV10 refined 1.", "r²SCAN+rVV10": {"a_A": 3.283, "c_A": 5.341, "c_over_a": 1.627, "mean_u": 0.3805, "least_and_most_buckling_of_a_column_A": [0.34, 0.86], "volume_per_cation_site_A3": 24.92, "by_element": {"Al": {"coordination": 3.9, "bond_A": 1.91, "bader_charge_e": 2.48}, "Gd": {"coordination": 4.0, "bond_A": 2.245, "bader_charge_e": 1.84}, "N": {"coordination": 3.3, "bond_A": 1.951, "bader_charge_e": -2.27}}, "mean_stress_in_the_plane_GPa": -5.2}, "r²SCAN": {"a_A": 3.289, "c_A": 5.35}, "PBEsol": {"a_A": 3.287, "c_A": 5.331}, "LDA": {"a_A": 3.26, "c_A": 5.288}, "gap_eV": {"r²SCAN+rVV10": 3.04, "r²SCAN": 3.07, "PBEsol": 2.56, "LDA": 2.63, "HSE06": 3.76}}, "layered hexagonal (held flat)": {"r²SCAN+rVV10": {"a_A": 3.283, "c_A": 5.402, "c_over_a": 1.646, "mean_u": 0.5, "least_and_most_buckling_of_a_column_A": [0.0, 0.0], "volume_per_cation_site_A3": 25.21, "by_element": {"Al": {"coordination": 3.4, "bond_A": 1.83, "bader_charge_e": 2.47}, "Gd": {"coordination": 3.9, "bond_A": 2.219, "bader_charge_e": 1.87}, "N": {"coordination": 2.7, "bond_A": 1.856, "bader_charge_e": -2.27}}, "mean_stress_in_the_plane_GPa": -19.6}, "r²SCAN": {"a_A": 3.289, "c_A": 5.555}, "PBEsol": {"a_A": 3.287, "c_A": 5.313}, "LDA": {"a_A": 3.26, "c_A": 5.244}, "gap_eV": {"r²SCAN+rVV10": 2.09, "r²SCAN": 2.06, "PBEsol": 1.7, "LDA": 1.71, "HSE06": 2.76}, "last_filled_and_first_empty_levels'_shifts_from_the_wurtzite_phase_eV": {"HSE06": [0.37, -0.62]}}}, "r²SCAN+rVV10_structure_of_the_wurtzite_phase": {"cell_A": [[9.848, 0.0, 0.0], [0.0, 11.372, 0.0], [0.0, 0.0, 10.681]], "fractional_positions": {"Al": "0.9989 0.0171 0.9921; 0.1676 0.2413 0.9984; 0.9968 0.1558 0.2413; 0.9934 0.0146 0.5019; 0.1460 0.2582 0.5018; 0.9914 0.1709 0.7467; 0.1586 0.4120 0.7500; 0.9907 0.6762 0.2710; 0.1574 0.9326 0.2656; 0.9866 0.4974 0.5185; 0.9878 0.6687 0.7440; 0.1540 0.9200 0.7508; 0.3319 0.1707 0.2634; 0.5097 0.4060 0.2569; 0.5191 0.2511 0.4827; 0.3324 0.4918 0.0108; 0.4990 0.7431 0.9919; 0.5197 0.9247 0.2618; 0.5223 0.7507 0.5059; 0.5126 0.9069 0.7363; 0.8286 0.2437 0.9820; 0.6775 0.1570 0.2639; 0.6844 0.9953 0.4982; 0.8345 0.2486 0.5070; 0.6757 0.1585 0.7312; 0.8296 0.4119 0.7405; 0.6500 0.4980 0.9908; 0.8456 0.9226 0.2623; 0.6835 0.5026 0.5092; 0.8313 0.7518 0.5110; 0.6734 0.6684 0.7389; 0.8420 0.9233 0.7388", "Gd": "0.1529 0.4055 0.2465; 0.9863 0.4873 0.9804; 0.1328 0.7599 0.0172; 0.1598 0.7605 0.4948; 0.3383 0.9863 0.0144; 0.5125 0.2554 0.0190; 0.3501 0.0094 0.4846; 0.3267 0.1605 0.7408; 0.5129 0.4089 0.7462; 0.3447 0.6751 0.2337; 0.3388 0.4889 0.4914; 0.3364 0.6758 0.7645; 0.6695 0.9984 0.9976; 0.8251 0.4080 0.2578; 0.8113 0.7566 0.9901; 0.6696 0.6721 0.2552", "N": "0.0009 0.9999 0.1820; 0.1650 0.2177 0.1779; 0.9906 0.1727 0.4301; 0.1320 0.4156 0.4530; 0.0003 0.0113 0.6828; 0.1365 0.2588 0.6804; 0.9995 0.1773 0.9313; 0.1864 0.3999 0.9399; 0.9881 0.5317 0.1869; 0.1477 0.7683 0.2387; 0.9725 0.6529 0.4490; 0.1456 0.9480 0.4361; 0.9954 0.4993 0.7052; 0.1400 0.7602 0.7094; 0.9802 0.6642 0.9152; 0.1473 0.9371 0.9274; 0.3425 0.0024 0.2393; 0.5093 0.2383 0.2313; 0.3257 0.2098 0.4406; 0.5435 0.4114 0.4332; 0.3326 0.9663 0.6961; 0.5210 0.2280 0.6588; 0.3285 0.1681 0.9491; 0.4877 0.4310 0.9482; 0.3506 0.4754 0.1956; 0.5162 0.7906 0.1595; 0.3634 0.6806 0.4469; 0.5405 0.9023 0.4348; 0.3136 0.4905 0.6974; 0.5268 0.7534 0.6777; 0.3301 0.6592 0.9881; 0.5059 0.8870 0.9090; 0.6808 0.0015 0.2153; 0.8322 0.2254 0.1684; 0.6812 0.1603 0.4420; 0.8346 0.4110 0.4704; 0.6749 0.9961 0.6811; 0.8329 0.2475 0.6856; 0.6776 0.1702 0.9074; 0.7920 0.4002 0.9222; 0.6464 0.4897 0.1686; 0.8540 0.7689 0.2015; 0.6777 0.6636 0.4624; 0.8461 0.9161 0.4469; 0.6911 0.5126 0.6825; 0.8333 0.7577 0.6927; 0.6361 0.6493 0.9185; 0.8569 0.9351 0.9155"}}, "run_times": ["one phase's search with PET-MAD, and its r²SCAN+rVV10 relaxations in our DFT code (96 atoms): 196 s on 4 vCPUs (AMD EPYC).", "one phase's search with PET-MAD, and its r²SCAN+rVV10 relaxations in our DFT code (96 atoms): 197 s on 8 vCPUs (AMD EPYC).", "one phase's r²SCAN+rVV10 relaxations in our DFT code as a clamped film, with starts and steps from PET-MAD (96 atoms): 136 s on 8 vCPUs (AMD EPYC).", "one route's r²SCAN+rVV10 relaxations and elastic bands in our DFT code, with starts and steps from PET-MAD (96 atoms): 3,351 s on 8 vCPUs (Intel Xeon).", "r²SCAN+rVV10 single points in our DFT code, with a search for lower electronic states and Bader charges (96 atoms): 1,245 s on 8 vCPUs (Intel Xeon).", "the phases, bands and saddle relaxed again in r²SCAN, in our DFT code, with steps from PET-MAD (96 atoms): 549 s on 8 vCPUs (AMD EPYC).", "r²SCAN single points in our DFT code, with a search for lower electronic states (96 atoms): 321 s on 8 vCPUs (Intel Xeon).", "the phases, bands and saddle relaxed again in PBEsol, in our DFT code, with steps from PET-MAD (96 atoms): 1,000 s on 8 vCPUs (Intel Xeon).", "PBEsol single points in our DFT code, with a search for lower electronic states (96 atoms): 181 s on 8 vCPUs (Intel Xeon).", "the phases, bands and saddle relaxed again in LDA, in our DFT code, with steps from PET-MAD (96 atoms): 1,337 s on 8 vCPUs (Intel Xeon).", "LDA single points in our DFT code, with a search for lower electronic states (96 atoms): 174 s on 8 vCPUs (Intel Xeon).", "HSE06 single points in our DFT code, with a search for lower electronic states (96 atoms): 1,115 s on 16 vCPUs (Intel Xeon)."]}